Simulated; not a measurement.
{"formula": "NaLiYCl5", "space_group": "C2/c", "property": "spin–orbit splittings at the band edges", "method": {"name": "r²SCAN with spin–orbit coupling", "program": "dft", "known_error": "In our tests on 11 semiconductors with no atom heavier than tellurium, r²SCAN's split-off energies were typically 5% under the measured ones (in Carrier and Wei, arXiv:cond-mat/0403409), while its gaps are usually too narrow, and its spin splittings have had only one test against measurement (Sakano et al., arXiv:1205.3005)."}, "notes": ["The bands, and so the gap, were made self-consistent with spin–orbit coupling, with no atom moved.", "The crystal has an inversion, which with time reversal keeps every level twofold, so no band's spins are split.", "The remaining notes are on the crystal's structure and ground state.", "The gap of a halide in r²SCAN+rVV10 is typically 25 to 35% too narrow, by our tests."], "structure": {"cell": {"a": 8.064, "b": 11.671, "c": 9.474, "beta": 111.78}, "sites": [["Na", "4e", 0, 0.3824, 0.25], ["Li", "4e", 0, 0.6944, 0.25], ["Y", "4a", 0, 0, 0], ["Cl", "4e", 0, 0.1036, 0.25], ["Cl", "8f", 0.1521, 0.1867, 0.6431], ["Cl", "8f", 0.1725, 0.4284, 0.9466]], "relaxed_in": "r²SCAN+rVV10", "starting_structure": "a calculated one from the Alexandria database"}, "values": {"r²SCAN_gap_without_the_coupling_eV": 5.42, "r²SCAN_gap_with_the_coupling_eV": 5.41, "valence_top_at": "Γ", "conduction_bottom_at": "Γ", "valence_spin_splitting_meV": 0, "valence_spin_splitting_coefficient_α_eV_Å": 0, "conduction_spin_splitting_meV": 0, "conduction_spin_splitting_coefficient_α_eV_Å": 0}, "ground_state": {"method": "r²SCAN+rVV10", "program": "dft", "energy_above_hull_meV_per_atom": 41, "magnetic_order": "none"}, "notes_on_the_results": {"notes": ["Without the coupling, neither edge is a threefold level that lies clear of the other bands, so no split-off energy is given."]}, "run_times": {"this_property": ["r²SCAN single point (16 atoms, 24 k-points): 16 s on 4 vCPUs (Intel Xeon).", "r²SCAN single point (16 atoms, 100 k-points): 4 s on 16 vCPUs (AMD EPYC).", "r²SCAN single point with band energies (16 atoms, 24 k-points, bands at 76 k-points): 19 s on 16 vCPUs (Intel Xeon).", "r²SCAN single point with band energies (16 atoms, 24 k-points, bands at 20 k-points): 28 s on 4 vCPUs (Intel Xeon).", "r²SCAN+SOC single point with band energies (16 atoms, 24 k-points, with a search for the band edges over many further k-points): 25 s on 16 vCPUs (Intel Xeon).", "Together these used 16 vCPU-minutes."]}}